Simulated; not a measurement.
{"formula": "K2TeCl6", "space_group": "Fm-3m", "property": "electric field gradients and quadrupole couplings", "method": {"name": "r²SCAN+rVV10", "program": "dft", "known_error": "In our tests on 74 crystals, 83 quadrupole couplings of various elements lay typically 10% from the measured ones, and within 25% four times in five, though small ones can be far off."}, "notes": ["The gradients are for atoms at rest. Vzz is the tensor's principal value of largest size. A coupling is the size of eQVzz/h, for the isotope's tabulated quadrupole moment Q (Stone, IAEA, INDC(NDS)-0833, 2021).", "Spin–orbit coupling is left out, which can move the gradients at and beside Te. In our tests it moved some heavy elements' by next to nothing, and Bi's in Bi₂Se₃ by over half.", "The remaining notes are on the crystal's structure and ground state.", "A real form can lie above another if it is made at high pressure or temperature. DFT can also misrank two forms, as r²SCAN puts rutile above anatase, and hcp Co above bcc.", "The gap of a halide in r²SCAN+rVV10 is typically 25 to 35% too narrow, by our tests."], "structure": {"cell": {"a": 10.033}, "sites": [["K", "8c", 0.25, 0.25, 0.25], ["Te", "4a", 0, 0, 0], ["Cl", "24e", 0.2528, 0, 0]], "relaxed_in": "r²SCAN+rVV10", "starting_structure": "a calculated one from the Materials Project"}, "values": {"sites": {"K": {"Vzz_1e21_V_per_m2": 0.0}, "Te": {"Vzz_1e21_V_per_m2": 0.0}, "Cl": {"Vzz_1e21_V_per_m2": 14.8, "asymmetry": 0.0, "Vzz_axis": "along ⟨100⟩ (towards a neighbouring Te)", "isotope": "35Cl", "quadrupole_coupling_size_MHz": 29.3, "highest_NQR_line_MHz": 14.7}}}, "ground_state": {"method": "r²SCAN+rVV10", "program": "dft", "energy_above_hull_meV_per_atom": 15, "magnetic_order": "none"}, "notes_on_the_results": {"notes": ["Among the atoms of Cl, Vzz lies along 3 different directions.", "By Löwdin's projections, Cl's p orbital along the axis of Vzz holds 1.62 electrons, and the two across it 1.94 each on average. These counts move charge from anions to cations, so they compare only between sites with like neighbours, and to about 0.03 electron. In our tests such counts followed large changes of a gradient, but not always those of about 10%.", "The remaining notes are on the crystal's structure and ground state.", "The crystal lies 15 meV per atom above another structure of this formula, one built by analogy with a form of K₂TeBr₆, in space group P2_1/c."]}, "run_times": {"this_property": ["r²SCAN+rVV10 single point with electric field gradients (9 atoms, 6×6×6 k-mesh): 16 s on 4 vCPUs (AMD EPYC).", "r²SCAN+rVV10 single point (9 atoms, 6×6×6 k-mesh): 12 s on 4 vCPUs (AMD EPYC).", "Together these used 1.9 vCPU-minutes."]}}